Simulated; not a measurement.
{"guest": "P", "face": "Cu(100)", "about": "P on the face and between the atoms under it. That bears on whether it gathers at the face of a growing film of Cu, or is buried in it.", "coverage": "1 P atom in the cell, or 1.7 on each nm²", "method": "Plane-wave PAW DFT in VASP 6.6.1, with its usual datasets at 450 eV. rev-vdW-DF2 made the structures, from the proposals of the learned potential PET-MAD. RPBE, BEEF-vdW and r²SCAN+rVV10 are single points on those, with all lengths scaled to each one's own lattice. The face is an ideal one, in a small cell with no other defect, and energies are electronic unless they say otherwise. The slab is Cu63, 10.8 Å thick with its lowest 18 atoms held, in a cell of 0.59 nm² by 24.3 Å. Its k-mesh is 3×3 for structures and 7×7 for energies, which are extrapolated from a Gaussian smearing of 0.2 eV, and have a dipole correction. The slab's runs have no spin, and each state was tested for a magnet from one start in rev-vdW-DF2. Against rev-vdW-DF2's, lengths are +2.0% in RPBE, +1.6% in BEEF-vdW, -1.0% in r²SCAN+rVV10. A depth is measured from the surface that a ball of radius 4 Å traces as it rolls over the film's nuclei. An atom is on the face where that is negative, shallow down to 2.15 Å, and deep from there to 4.3 Å.", "search": "PET-MAD relaxed 38 starts of the atom, on the face and under it, and found 4 minima that leave the other atoms on their sites. DFT relaxed the lowest few of each zone, and also started in up to three shallow holes where PET-MAD has no minimum. A zone's state is the lowest that ended there. Any structure in which whole planes of the film had slid was set aside, even if lower, since these values are for the unfaulted film. PET-MAD then tried 96 bands between near minima, and 48 pushes of the atom. A top is the highest saddle that DFT converged on the lowest route that was found between two states, and was followed down on both sides. A route may begin at any site on the face whose depth is less than −0.8 Å, since moves along the face are taken to be easier. A lower state or route may exist, and a hop this near the face needn't have the bulk's barrier. Last, as a test, each buried state with a film atom over 0.6 Å off its clean site was shaken at random, by about 0.08 Å an atom, and relaxed again. One such shake can miss an unstable state.", "known_errors": ["Our check against measurements, mostly quoted ones, had only lone atoms in pure metals, with no halogen and only two on a lattice site. It added the interstitials' zero-point energies. For the deepest H's energy against the enthalpy of solution in the bulk, in 14 cases (H), rev-vdW-DF2 was off by a mean 0.11 eV (24% of their mean size), and by 21% in the changes between them, which met our mark. The first figure is 42% in RPBE, 52% in BEEF-vdW and 23% in r²SCAN+rVV10. For the face's state against the deepest, beside the enthalpy of segregation, in 15 cases (C, S, Si and H), rev-vdW-DF2 was off by a mean 0.29 eV (23% of their mean size), and by 56% in the changes between them, which missed our mark. The first figure is 25% in RPBE, 25% in BEEF-vdW and 30% in r²SCAN+rVV10. Those on a lattice site were off by 0.70 eV (50%) and 0.75 eV (79%), against measurements that we had marked beforehand as weak.", "For the barriers against measured ones, most of which are of diffusion in the bulk and were set beside the inner hop's, in 15 cases (C, H, N and O), rev-vdW-DF2 was off by a mean 0.24 eV (18% of their mean size), and by 34% in the changes between them, which missed our mark. The first figure is 17% in RPBE, 19% in BEEF-vdW and 19% in r²SCAN+rVV10.", "In random samples, the differences between a case's states and tops moved by a mean 0.01 eV (1% of their mean size) and at most 0.10 eV, in 174 cases, with two more k-points each way in rev-vdW-DF2. Lone atoms' formation energies then moved by a mean 0.01 eV (1% of their mean size) and at most 0.14 eV, in 171 cases. The Bader charges' grid wasn't tested.", "Our DFT code, a second code with its own datasets, differed on the energies between states and tops by a mean 0.02 eV (1% of their mean size) and at most 0.14 eV, in 122 cases, and in r²SCAN+rVV10 by a mean 0.02 eV (1% of their mean size) and at most 0.15 eV, in 122 cases. It didn't repeat the formation energies.", "On lattice sites, a larger slab moved those differences in rev-vdW-DF2 by a mean 0.11 eV (13% of their mean size) and at most 0.53 eV, in 18 cases, and the formation energies by a mean 0.09 eV (5% of their mean size) and at most 0.59 eV, in 20 cases.", "Between the atoms, a larger slab moved those differences in rev-vdW-DF2 by a mean 0.08 eV (4% of their mean size) and at most 0.37 eV, in 9 cases, and the formation energies by a mean 0.05 eV (4% of their mean size) and at most 0.20 eV, in 9 cases.", "With three times the starts, on the same potential, 1 of 119 states and 1 of 15 tops were new or over 0.05 eV lower."], "states": {"on the face": {"formation_energy_eV": {"from": "PH3 less 3/2 H2, in the gas", "rev-vdW-DF2": -1.14, "RPBE": -0.71, "BEEF-vdW": -0.88, "r²SCAN+rVV10": -1.26, "range": "0.55 eV, 55% of their mean size", "signs": "agree"}, "in_rev-vdW-DF2": {"depth_Å": -1.73, "height_over_the_clean_face's_outermost_atoms_Å": 1.36, "nearest_neighbours_Å": {"Cu": [2.26, 2.26, 2.26, 2.26]}, "bader_charge_e": -0.3, "largest_move_of_a_film_atom_Å": 0.11, "strain_energy_of_the_film_without_its_guests_on_the_structures_mesh_eV": 0.09, "wavenumbers_cm-1": "247 250 269", "it_and_its_neighbours_Å": "P 0.00 0.00 1.36; Cu -1.32 1.32 0.09; Cu -1.32 -1.32 0.09; Cu 1.32 1.32 0.09; Cu 1.32 -1.32 0.09"}}, "shallow": "No minimum was found that leaves the other atoms on their sites. DFT's starts there ended 1 on the face and 2 with one of the film's atoms moved by over 1.5 Å. The lowest structure at that depth, with one of the film's atoms moved by over 1.5 Å, lies +1.76 eV from the state on the face, in rev-vdW-DF2 on the structures' mesh.", "deep": {"formation_energy_eV": {"from": "PH3 less 3/2 H2, in the gas", "rev-vdW-DF2": 1.87, "RPBE": 2.04, "BEEF-vdW": 1.79, "r²SCAN+rVV10": 2.21, "range": "0.42 eV, 21% of their mean size", "signs": "agree"}, "energy_over_that_on_the_face_eV": {"rev-vdW-DF2": 3.01, "RPBE": 2.75, "BEEF-vdW": 2.67, "r²SCAN+rVV10": 3.47, "range": "0.80 eV, 27% of their mean size", "signs": "agree"}, "in_rev-vdW-DF2": {"depth_Å": 3.74, "height_over_the_clean_face's_outermost_atoms_Å": -3.89, "nearest_neighbours_Å": {"Cu": [2.09, 2.11, 2.17, 2.17, 2.27, 2.41, 2.52, 2.53]}, "bader_charge_e": -0.3, "largest_move_of_a_film_atom_Å": 0.83, "strain_energy_of_the_film_without_its_guests_on_the_structures_mesh_eV": 2.48, "wavenumbers_cm-1": "292 343 428", "it_and_its_neighbours_Å": "P 0.00 0.00 -3.89; Cu -0.48 0.49 -5.86; Cu 1.38 -1.37 -3.08; Cu -1.67 -1.21 -3.22; Cu 1.21 1.68 -3.22; Cu -1.57 1.57 -3.39; Cu -0.20 0.21 -1.50; Cu -0.30 -2.13 -5.20; Cu 2.14 0.30 -5.20"}}}, "barriers": {"rates": "By transition-state theory for one atom, at kT/h over the highest in free energy of the top and the two states, with no tunnelling or count of equivalent paths. Only that atom vibrates, harmonically and as in rev-vdW-DF2, with modes under 50 cm⁻¹ raised to that. At a top it has the two modes across its own motion.", "°C": [200, 300, 400], "from the face to the deep state": {"route": "PET-MAD's route has 3 saddles, of which DFT tried the highest 1. DFT tried the tops of 3 routes.", "inward": {"barrier_eV": {"rev-vdW-DF2": 3.22, "RPBE": 2.92, "BEEF-vdW": 2.84, "r²SCAN+rVV10": 3.7, "range": "0.86 eV, 27% of their mean size"}, "rev-vdW-DF2_zero_point_change_to_the_top_eV": 0.0, "rev-vdW-DF2_prefactor_at_300_°C_per_s": "3.2e+12", "log10_rate_constant_per_s": {"rev-vdW-DF2": [-21.8, -15.8, -11.6], "RPBE": [-18.7, -13.2, -9.4], "BEEF-vdW": [-17.8, -12.5, -8.8], "r²SCAN+rVV10": [-27.0, -20.1, -15.2], "range": [9.2, 7.6, 6.4]}}, "outward": {"no_single_barrier_or_rate": "In rev-vdW-DF2 on the structures' mesh, the route passes a minimum 1.32 eV under this state, at a depth of 1.3 Å, from which it has to climb 0.54 eV. That minimum would hold the atom, and the top's height wouldn't give the time that this way takes.", "top_over_this_state_eV": {"rev-vdW-DF2": 0.21, "RPBE": 0.17, "BEEF-vdW": 0.18, "r²SCAN+rVV10": 0.24, "range": "0.07 eV, 35% of their mean size"}}, "top_in_rev-vdW-DF2": {"depth_Å": 3.29, "height_over_the_clean_face's_outermost_atoms_Å": -3.43, "nearest_neighbours_Å": {"Cu": [2.1, 2.12, 2.12, 2.16, 2.18, 2.21]}, "bader_charge_e": -0.25, "largest_move_of_a_film_atom_Å": 0.52, "strain_energy_of_the_film_without_its_guests_on_the_structures_mesh_eV": 2.19, "wavenumbers_cm-1": "397 399", "it_and_its_neighbours_Å": "P 0.00 0.00 -3.43; Cu -1.48 -1.48 -3.38; Cu -1.39 1.60 -3.38; Cu 1.60 -1.40 -3.41; Cu 1.53 1.52 -3.42; Cu 0.19 0.16 -5.60; Cu 0.14 0.16 -1.23"}, "minima_on_its_two_sides_in_rev-vdW-DF2": {"outer": {"is": "with one of the film's atoms moved by over 1.5 Å", "depth_Å": 1.3, "eV_against_the_top_on_the_structures_mesh": -1.49}, "inner": {"is": "deep", "depth_Å": 3.76, "eV_against_the_top_on_the_structures_mesh": -0.17}}}}, "run_times": ["rev-vdW-DF2 single points on a crystal at several volumes in VASP (1 atoms): 406 s on 16 vCPUs (AMD EPYC).", "RPBE single points on a crystal at several volumes in VASP (1 atoms): 24 s on 16 vCPUs (AMD EPYC).", "BEEF-vdW single points on a crystal at several volumes in VASP (1 atoms): 333 s on 16 vCPUs (AMD EPYC).", "r²SCAN+rVV10 single points on a crystal at several volumes in VASP (1 atoms): 81 s on 16 vCPUs (AMD EPYC).", "a search with the learned potential PET-MAD, 5 runs (63 to 64 atoms): 21 to 10,141 s each on 16 vCPUs (AMD EPYC).", "rev-vdW-DF2 relaxation of a slab in VASP, with the learned potential PET-MAD choosing the steps, 11 runs (63 to 64 atoms): 655 to 4,753 s each on 16 vCPUs (AMD EPYC, Intel Xeon).", "rev-vdW-DF2 single point on a slab in VASP, with Bader's charges by critic2, 4 runs (63 to 64 atoms): 1,427 to 1,859 s each on 16 vCPUs (AMD EPYC, Intel Xeon).", "RPBE, BEEF-vdW and r²SCAN+rVV10 single points on a slab in VASP, 4 runs (63 to 64 atoms): 5,183 to 8,744 s each on 16 vCPUs (AMD EPYC).", "rev-vdW-DF2 test for spin in VASP (63 atoms): 1,705 s on 16 vCPUs (AMD EPYC).", "rev-vdW-DF2 test for spin, force constants of a guest, and single point without it in VASP, 3 runs (64 atoms): 1,726 to 2,691 s each on 16 vCPUs (AMD EPYC).", "rev-vdW-DF2 search for a saddle in VASP, with the learned potential PET-MAD choosing the steps, 4 runs (64 atoms): 1,305 to 2,391 s each on 16 vCPUs (AMD EPYC, Intel Xeon).", "rev-vdW-DF2 relaxations from a saddle's two sides in VASP, with the learned potential PET-MAD choosing the steps (64 atoms): 4,603 s on 16 vCPUs (Intel Xeon).", "rev-vdW-DF2 band between two minima in VASP, with the learned potential PET-MAD choosing the steps (64 atoms): 9,092 s on 32 vCPUs (AMD EPYC).", "rev-vdW-DF2 relaxation of a molecule, and its single points in four functionals, in VASP, 2 runs (2 to 4 atoms): 132 to 197 s each on 16 vCPUs (AMD EPYC)."]}